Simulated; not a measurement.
{"formula": "Rb3Bi2PuTe6", "space_group": "C2/m", "property": "altermagnetism and spin splitting", "method": {"name": "r²SCAN+rVV10", "program": "dft", "known_error": "Its classing of a given order agreed with a second analysis for all 137 antiferromagnets in our tests, so it is as sure as the calculated order and structure."}, "notes": ["These values belong to the calculated collinear order, which may well not be the real one, and another order would have others.", "The values leave out spin–orbit coupling.", "The remaining notes are on the crystal's structure and ground state.", "A partly filled 5f shell has several states in r²SCAN, and a calculation can end in one that is up to 0.1 eV per atom above the lowest, with another gap and another ranking of the magnetic orders.", "The moments on plutonium are the spins alone, without the orbital moment, which opposes the spin and is usually as large or larger. The real moments on plutonium, and their order, may be quite different, or they may vanish. With five 5f electrons plutonium's real moment is about 1 μB at most, and with six it is zero, so a larger spin here doesn't mean a larger real moment.", "The ground state's band edges weren't searched for again with spin–orbit coupling, so its gap with that may be too wide. The ground state's two gaps alone don't show whether spin–orbit coupling has inverted the bands.", "With moments on an open 5f shell, the gap in r²SCAN+rVV10 was typically one to two thirds of HSE06's in our tests, both without spin–orbit coupling, which may narrow them.", "With spin–orbit coupling a gap in r²SCAN+rVV10 is usually too narrow, unless the bands are inverted, so it needn't be nearer the real one than the gap without.", "r²SCAN+rVV10 can choose the wrong magnetic order, or give one to a crystal that really has none."], "caution": "The crystal's structure or ground state is in some doubt; see the notes after the results.", "structure": {"cell": {"a": 7.946, "b": 13.751, "c": 8.85, "beta": 107.5}, "sites": [["Rb", "2a", 0, 0, 0], ["Rb", "4g", 0, 0.3327, 0], ["Bi", "4h", 0, 0.1668, 0.5], ["Pu", "2d", 0, 0.5, 0.5], ["Te", "4i", 0.2338, 0, 0.7063], ["Te", "8j", 0.2355, 0.333, 0.7043]], "relaxed_in": "r²SCAN+rVV10", "starting_structure": "a calculated one from the Alexandria database"}, "values": {"is_altermagnet": false, "largest_spin_moment_within_a_sphere_μB": 4.98}, "ground_state": {"method": "r²SCAN+rVV10", "program": "dft", "energy_above_hull_meV_per_atom": 2, "magnetic_order": "antiferromagnetic", "kind_of_order_is_decided_in_this_method": false}, "notes_on_the_results": {"notes": ["In the calculated order, spins are opposed in 2/3 of the Pu–Pu pairs at 7.94 Å and in none at 8.85 Å. The real crystal's pattern can be another.", "It isn't an altermagnet, since a translation takes one spin's atoms to the other's, which makes the two spins' bands the same at every k-point. None of the orders that were searched is one.", "The remaining notes are on the crystal's structure and ground state.", "The magnetic order is undecided, since the orders that were compared may have ended in different structures or states."]}}